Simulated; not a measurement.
{"formula": "Ba2Zr7O16", "space_group": "R-3", "property": "point defect", "of": {"defect": "N on O's site", "site": ["O", "18f", 0.0132, 0.2889, 0.1374]}, "method": {"name": "HSE06 supercell at one k-point, with the atoms held where r²SCAN left them after a search in PBEsol, and corrected for its size", "program": "VASP 6.6.1, with our DFT code for the band gap and the permittivities, and pydefect 0.10.1 for the correction"}, "notes": ["Each charge's spin was chosen at a k-point that splits degenerate levels, and in PBEsol unless another came close there, so a higher one may be the true one. Only the nearest neighbours are listed, so longer bonds may be left out.", "The remaining notes are on the crystal's structure and ground state.", "The gap in r²SCAN is typically 20 to 30% too narrow, by our tests."], "caution": "Some of these results are doubtful; see the notes after them.", "values": {"host_band_gap_eV": 5.42, "stable_charges": [3, 2, 1, -1], "transition_levels": [{"charges": "+3/+2", "above_valence_band_eV": 0.95, "below_conduction_band_eV": 4.47}, {"charges": "+2/+1", "above_valence_band_eV": 1.97, "below_conduction_band_eV": 3.45}, {"charges": "+1/-1", "above_valence_band_eV": 2.06, "below_conduction_band_eV": 3.36}]}, "structure": {"cell": {"a": 6.479, "c": 27.197}, "sites": [["Ba", "6c", 0, 0, 0.3337], ["Zr", "3a", 0, 0, 0], ["Zr", "18f", 0.0021, 0.3689, 0.8837], ["O", "6c", 0, 0, 0.2342], ["O", "6c", 0, 0, 0.4315], ["O", "18f", 0.0054, 0.2693, 0.9551], ["O", "18f", 0.0132, 0.2889, 0.1374]], "relaxed_in": "r²SCAN", "starting_structure": "a calculated one from the Materials Project"}, "ground_state": {"method": "r²SCAN", "program": "our DFT code", "energy_above_hull_meV_per_atom": 34, "magnetic_order": "none"}, "notes_on_the_results": {"notes": ["Charges from +3 to −1 were calculated, in a supercell of 75 atoms whose images lie 9.8 Å apart. There, at one mean-value k-point, away from Γ, VASP relaxed 20 defect structures with PBEsol, and then, with r²SCAN, the best at each charge that the defect held. A relaxation stops, often at its first step in the second functional, once it is predicted to gain under 4 meV more in the first or 8 meV in the second, and that gain is counted. One that runs out of steps may have up to 50 meV left. The size correction (after Kumagai and Oba) uses a static permittivity of 21 to 24 by axis. Of three sites it is on the one that is lowest at a charge of −1, by 0.23 and 0.60 eV in PBEsol. Its other charges were started only there, and on another site its levels may differ. Of the four sites that O has, only three were calculated.", "VASP then ran HSE06 on five of the defect's structures and on the perfect cell, with the atoms held. Those are the states that were stable in r²SCAN or might become so, and the hybrid hasn't tested any other charge. The valence-band top is the perfect cell's highest level, moved by r²SCAN's step from its k-point to the true top, and the gap of 5.4 eV is HSE06's by our DFT code.", "As the Fermi level rises through the gap, the defect's charge goes from +3 to +2, then +1, then −1. (+3/+2) lies 0.95 eV above the valence-band top and 4.47 eV below the conduction-band bottom. (+2/+1) lies 1.97 eV above the valence-band top and 3.45 eV below the conduction-band bottom. (+1/−1) lies 2.06 eV above the valence-band top and 3.36 eV below the conduction-band bottom. It takes more than one electron at once (negative U), and there the charge 0 lies 0.35 eV higher.", "Counting from the valence-band top, the study from r²SCAN's energies, in the same gap, has (+3/+2) at 1.01 eV; (+2/−1) at 1.95 eV.", "At a charge of −1, it has 4 Zr at 2.13 to 2.25 Å and 3 O at 2.57 to 2.66 Å, where O had 4 Zr at 2.17 to 2.34 Å and 3 O at 2.52 to 2.62 Å. At a charge of +1, it has 3 O at 1.50 to 2.66 Å and 4 Zr at 2.25 to 2.35 Å, where O had 4 Zr at 2.17 to 2.34 Å and 3 O at 2.52 to 2.62 Å, and one O atom has moved 1.0 Å towards the defect's site. At a charge of +2, with one unpaired electron and 60% of the atoms' spin on one N, it has 3 O at 1.37 to 2.76 Å and 2 Zr at 2.17 to 2.27 Å, where O had 4 Zr at 2.17 to 2.34 Å and 3 O at 2.52 to 2.62 Å (of which 2 Zr are now 2.52 to 3.08 Å away), and lies 0.4 Å off the site, and one O atom has moved 1.4 Å towards the defect's site. At a charge of +3, with two unpaired electrons and 85% of the atoms' spin on one N and one O, it has 3 O at 1.28 to 2.60 Å and 2 Zr at 2.35 to 2.39 Å, where O had 4 Zr at 2.17 to 2.34 Å and 3 O at 2.52 to 2.62 Å (of which 2 Zr are now 2.50 to 2.93 Å away), and one O atom has moved 1.3 Å towards the defect's site.", "At a charge of +3, HSE06 leaves a force of 1.3 eV/Å, net of any in the perfect cell, on an atom, so that state might gain up to some tenths of an eV by relaxing.", "HSE06 often makes so wide a gap too narrow, by a few tenths of an eV or, in the widest, by over 2 eV, so levels may lie further from one edge or both than is given, and one just inside the true gap may be missed."], "on_the_method": {"known_error": "Only two deep acceptors' levels were checked, which were 0.06 and 0.13 eV deeper than measured."}}, "run_times": {"this_property": ["Our DFT code, r²SCAN single point (25 atoms, 32 k-points): 13 s on 4 vCPUs (Intel Xeon Platinum 8259CL).", "Our DFT code, HSE06 single point with band energies (25 atoms, 25 k-points, bands at 4 k-points): 82 s on 16 vCPUs (AMD EPYC).", "Our DFT code, r²SCAN single point with band energies (25 atoms, 81 k-points, bands at 4 k-points): 16 s on 4 vCPUs (AMD EPYC).", "Our DFT code, r²SCAN DFPT Γ-point phonons, permittivity and Born charges with their ground state (25 atoms, 32 k-points, further k-points of its own for the field's response): 55 s on 16 vCPUs (Intel Xeon).", "pydefect, finite-size charge corrections, 25 runs: 1 to 3 s each on 4 vCPUs, summing to 57 s.", "Its runs, timed or not, include those on the perfect crystal, and the semilocal search for the defect's structures."]}}